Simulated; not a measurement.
{"step": "N2H4* → NH2NH* + H*", "covered_by": "NH*, 8 in the cell, or 7.8 a nm²", "face": "Ir(111)", "about": "Part of a network of reactions for the thermal atomic layer deposition of Ir on itself. The slab was cut from the crystal at rev-vdW-DF2's lattice (a = 3.859 Å), and is 11.1 Å thick, with its lowest 67% of atoms held. In rev-vdW-DF2's tests of this slab with Cl, CO and an adatom, a finer k-mesh than the energies' moved an energy of adsorption by up to 0.02 eV (1.0%), a wider cell (where the site was the same) by 0.05 eV (2.3%), and more held layers by 0.06 eV (2.9%), where the percentages are of those energies' mean size.", "method": "Plane-wave PAW DFT in our DFT code. rev-vdW-DF2 made the structures and vibrations, from starts that learned potentials proposed, and r²SCAN+rVV10, optB88-vdW and RPBE are single points on those structures. optB88-vdW is close kin to rev-vdW-DF2, so their agreement shows little. RPBE has no dispersion, so it binds large fragments too weakly, to the slab and to each other. A star marks what is adsorbed. Energies are electronic, with no zero-point energy unless they say so. PET-MAD ran with D3 dispersion. The slab is Ir96, with its lowest 64 atoms held, in a cell of 1.03 nm² by 27.5 Å, with a dipole correction. Its k-mesh is 2×2 shifted for structures and 3×3 shifted for energies, which are extrapolated from a Gaussian smearing of 0.2 eV. Each energy had a search for lower electronic states. rev-vdW-DF2's also tested for a magnet, and the other methods have spin only where it found one. In a bond or a structure the slab's atoms are marked (s) and the layer's (l), and z is from the slab's highest atom under the layer alone. Atoms count as bonded within 1.22 times the sum of their covalent radii plus 0.1 Å, and hollows of different stacking aren't told apart. Wavenumbers are with the slab held still, so by the reduced mass the stretch of a bond to one of its atoms is too low, by up to about half where that atom is much the lighter. The layer is held still too, so the stretch of a heavy atom's bond to one of its light atoms can be several times too low. The layer's copies are spectators, and whatever the equation names is added to them. Every structure has that same count, which stay whole on the slab but are arranged anew, and its energy is taken against the layer alone, as its own search arranged it, which needn't be the lowest way. What is added can squeeze the spectators into the rest of a small cell, which can cost more than on a wide face at this coverage. Only a metal atom that is added, bare or in a complex, may bond to spectators, and not if one of its ligands is their like. Any other bond to one counts as another species, and so as another step. Whether such a layer would form, or last at a process's temperature, isn't tested here. Each reactant and product is at its lowest found, in a cell of its own with the whole layer.", "the_layer_alone_in_rev-vdW-DF2": {"copies_by_their_bonds": {"N to 3 Ir": 8}}, "search": "The learned potential PET-MAD began 18 scans and 40 guesses with the bonds half made, tried tops in 64 further arrangements of the spectators, and refined the lowest. DFT tried 3 of its lowest paths, and a lower one may exist. Moves between sites, of the spectators too, are taken to be faster than the step.", "known_errors": ["Against 15 barriers of small molecules on Ru, Rh, Ir and NiAl, derived from measurements (three are those of functionals that match molecular beams, one of them RPBE), the mean absolute error was 0.41 eV (46% of the mean size) in rev-vdW-DF2, 0.50 (55%) in r²SCAN+rVV10, 0.35 (39%) in optB88-vdW and 0.16 (18%) in RPBE. On average rev-vdW-DF2 put the 7 from the gas 0.56 eV (77%) too low, the 5 splittings on the surface 0.29 eV (31%) too low and the 3 recombinations 0.28 eV (22%) too high. In rev-vdW-DF2, 29 differences between them of over 0.2 eV (0.87 on average) were 58% off, and 86% had the right sign. So rev-vdW-DF2 missed our pass mark (0.2 eV and 25%, with differences under 50% off and 85% right in sign). RPBE met it. Trends between faces are barely tested. No measured case had a halogen, a precursor or a large ligand, or was on Mo or a silicide.", "That check is of clean faces. Among spectators only two values were checked, water's binding among O on Ru and CO's barrier to burning among O on Rh (with 0.44 of a layer, against the measured 0.5), and the mean absolute error was 0.18 eV (20% of the mean size) in rev-vdW-DF2, 0.33 (37%) in r²SCAN+rVV10, 0.18 (21%) in optB88-vdW and 0.27 (30%) in RPBE. These are too few for a pass.", "A lower arrangement may exist. A fragment that is no step's reactant has seldom had such a start.", "Of 161 random states and tops on covered faces, a search twice as long from another seed found one lower by over 0.1 eV for 29 (18%), by 1.12 eV at most, and only a higher one for 25. It found one for 1 of the 2 that had none.", "In 14 random cases with no spin in the narrower cells, VASP's r²SCAN+rVV10 gave the saddles' heights over their two ends within 0.008 eV of this program's on average (1.0% of their mean size), and 0.04 eV at worst."], "outcome": "The top is a saddle that was converged on DFT's forces, with a negative curvature along its mode. DFT relaxations from its two sides gave the structures before and after it. Those could stop at 0.05 eV/Å, so either may be a shelf and no true minimum.", "top_above_the_reactants_eV": {"covered": {"rev-vdW-DF2": 0.89, "r²SCAN+rVV10": 0.97, "optB88-vdW": 0.92, "RPBE": 0.93, "range": "0.08 eV, 9% of their mean size (0.08 eV without RPBE)"}, "clean": {"rev-vdW-DF2": 0.69, "r²SCAN+rVV10": 0.74, "optB88-vdW": 0.71, "RPBE": 0.72}}, "top_above_the_free_molecule_eV": {"covered": {"r²SCAN+rVV10": -0.1, "optB88-vdW": 0.17, "RPBE": 1.18, "signs": "differ"}, "clean": {"rev-vdW-DF2": -1.04, "r²SCAN+rVV10": -1.26, "optB88-vdW": -0.93, "RPBE": -0.02}}, "top_above_the_products_eV": {"covered": {"rev-vdW-DF2": 0.9, "r²SCAN+rVV10": 1.11, "optB88-vdW": 0.89, "RPBE": 0.64, "range": "0.47 eV, 53% of their mean size (0.22 eV without RPBE)"}, "clean": {"rev-vdW-DF2": 1.02, "r²SCAN+rVV10": 1.14, "optB88-vdW": 1.01, "RPBE": 0.96}}, "reaction_energy_eV": {"covered": {"rev-vdW-DF2": -0.01, "r²SCAN+rVV10": -0.14, "optB88-vdW": 0.03, "RPBE": 0.29, "range": "0.43 eV, 366% of their mean size (0.17 eV without RPBE)", "signs": "differ, but only by RPBE's"}, "clean": {"rev-vdW-DF2": -0.33, "r²SCAN+rVV10": -0.4, "optB88-vdW": -0.3, "RPBE": -0.24}}, "rise_of_the_top_from_the_clean_face_eV": {"rev-vdW-DF2": 1.16, "r²SCAN+rVV10": 1.16, "optB88-vdW": 1.1, "RPBE": 1.2, "range": "0.10 eV, 9% of their mean size (0.06 eV without RPBE)", "signs": "agree"}, "rates": {"about": "By transition-state theory, at kT/h over the highest in free energy of the top and the two sides, with no tunnelling, diffusion or count of equivalent paths. Where two fragments meet, a constant is per site, and is to be multiplied by both coverages. The adsorbate's atoms vibrate harmonically on a rigid slab, with imaginary modes and those under 50 cm⁻¹ raised to that, which understates the entropy of what is loosely bound. They leave out the layer's own vibrations and the entropy of its arrangements.", "°C": [200, 300, 400], "forward": {"rev-vdW-DF2_zero_point_change_to_the_top_eV": -0.22, "rev-vdW-DF2_prefactor_over_the_top_at_300_°C_per_s": "3.1e+12", "log10_rate_constant_per_s": {"rev-vdW-DF2": [5.3, 6.6, 7.6], "r²SCAN+rVV10": [4.5, 5.9, 7.0], "optB88-vdW": [5.0, 6.3, 7.3], "RPBE": [4.9, 6.3, 7.3], "range": [0.8, 0.7, 0.6], "range_without_RPBE": [0.8, 0.7, 0.6]}}, "backward": {"rev-vdW-DF2_zero_point_change_to_the_top_eV": -0.08, "rev-vdW-DF2_prefactor_over_the_top_at_300_°C_per_s": "2.2e+13", "log10_rate_constant_per_s": {"rev-vdW-DF2": [4.6, 6.2, 7.3], "r²SCAN+rVV10": [2.3, 4.3, 5.7], "optB88-vdW": [4.6, 6.2, 7.3], "RPBE": [7.3, 8.4, 9.2], "range": [5.0, 4.1, 3.5], "range_without_RPBE": [2.3, 1.9, 1.6]}}, "from_the_gas": {"about": "Of an ideal gas that is trapped at every collision, and then either leaves or takes this step, on 15 sites a nm². It assumes a free way to where the path begins, which may be a ready hole in the layer, so the real chance may be orders of magnitude lower.", "collisions_per_site_and_s_at_10_Pa": [14000.0, 13000.0, 12000.0], "log10_chance_per_collision_if_the_way_in_is_free": {"rev-vdW-DF2": [-4.1, -4.0, -3.9], "r²SCAN+rVV10": [-1.8, -2.1, -2.3], "optB88-vdW": [-4.6, -4.4, -4.2], "RPBE": [-15.4, -13.3, -11.8], "range": [13.6, 11.2, 9.5], "range_without_RPBE": [2.8, 2.3, 1.9]}}}, "in_rev-vdW-DF2": {"apart": {"N2H4*": "N to 1 Ir", "H*": "H to 1 Ir", "NH2NH*": "N to 1 Ir (×2)"}, "along_the_path": {"before": {"eV_against_the_top_on_the_structures_mesh": -0.86, "parting_N4–H6_Å": 1.03, "bonded": "N to 1 Ir"}, "top": {"eV_against_the_top_on_the_structures_mesh": 0.0, "parting_N4–H6_Å": 1.7, "bonded": "N to 1 Ir; H to 1 Ir"}, "after": {"eV_against_the_top_on_the_structures_mesh": -0.3, "parting_N4–H6_Å": 2.62, "bonded": "N to 1 Ir; H to 1 Ir"}}, "at_the_top": {"bonds_to_the_slab_Å": {"N4–Ir(s)": [2.07], "H6–Ir(s)": [1.66]}, "own_bonds_Å": {"N1–H2": 1.03, "N1–H3": 1.03, "N1–N4": 1.44, "N4–H5": 1.02}, "bader_charge_e": -0.21, "bader_charges_e": {"N1": -0.67, "H2": 0.32, "H3": 0.36, "N4": -0.63, "H5": 0.33, "H6": 0.09}, "work_function_eV": {"the_layer_alone": 2.9, "with_it": 2.85}, "wavenumbers_cm-1": "335i 107 165 273 285 302 460 567 804 878 1083 1185 1358 1452 1562 3217 3311 3348", "to_the_nearest_spectators_Å": ["N1–H(l) 2.33", "H6–N(l) 2.39", "H5–N(l) 2.45"], "structure_Å": "N1 0.00 0.00 2.79; H2 -0.67 0.14 3.57; H3 -0.02 0.87 2.23; N4 -0.55 -1.01 1.93; H5 -0.32 -1.93 2.33; H6 -2.16 -0.88 1.40; Ir(s) -0.35 -0.97 -0.13; Ir(s) -2.96 -0.99 -0.05; H(l) 2.20 0.44 2.16; N(l) -4.33 -1.84 1.12; N(l) -0.35 -4.09 1.17"}}, "notes": ["In RPBE the reactant lies above the free molecule at this structure, so barriers and rates from that state mean little there."], "doubts": ["The barrier to getting through the layer from the gas has no estimate here, and may be what limits this step."], "run_times": ["a search for a fragment's layers with the learned potential PET-MAD (136 atoms): 1,955 s on 16 vCPUs (AMD EPYC).", "anneals by molecular dynamics, and relaxations with a learned potential, and not DFT (112 atoms): 103 s on one shared H100.", "relaxations with a learned potential, and not DFT (112 atoms): 1 s on one shared H100.", "rev-vdW-DF2 relaxation of a slab in our DFT code, 5 runs (112 atoms): 80 to 98 s each on 16 vCPUs (AMD EPYC).", "rev-vdW-DF2 single point on a slab in our DFT code, with a search for lower electronic states, 3 runs (112 to 118 atoms): 135 to 704 s each on 16 vCPUs (AMD EPYC, Intel Xeon).", "a search for a fragment's poses with the learned potential PET-MAD (102 atoms): 273 s on 16 vCPUs (AMD EPYC).", "a search for a step's saddles with the learned potential PET-MAD, 2 runs (102 to 118 atoms): 1,765 to 2,541 s each on 16 vCPUs (AMD EPYC).", "a search for a fragment's poses among spectators with the learned potential PET-MAD (118 atoms): 386 s on 16 vCPUs (Intel Xeon).", "rev-vdW-DF2 search for a saddle and its ends in our DFT code, with the learned potential PET-MAD choosing the steps (118 atoms): 1,789 s on 16 vCPUs (AMD EPYC).", "r²SCAN+rVV10 single point on a slab in our DFT code, with a search for lower electronic states, 2 runs (112 to 118 atoms): 229 to 435 s each on 16 vCPUs (AMD EPYC).", "optB88-vdW single point on a slab in our DFT code, with a search for lower electronic states, 2 runs (112 to 118 atoms): 57 to 94 s each on 16 vCPUs (AMD EPYC).", "RPBE single point on a slab in our DFT code, with a search for lower electronic states, 2 runs (112 to 118 atoms): 57 to 207 s each on 16 vCPUs (AMD EPYC, Intel Xeon).", "rev-vdW-DF2 force constants of an adsorbate by finite differences in our DFT code (118 atoms): 1,624 s on 16 vCPUs (Intel Xeon)."]}